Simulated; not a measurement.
{"formula": "Tl2MgSn2S6", "space_group": "C2/m", "property": "spin–orbit splittings at the band edges", "method": {"name": "r²SCAN with spin–orbit coupling", "program": "dft", "known_error": "In our tests on 11 semiconductors with no atom heavier than tellurium, r²SCAN's split-off energies were typically 5% under the measured ones (in Carrier and Wei, arXiv:cond-mat/0403409), while its gaps are usually too narrow, and its spin splittings have had only one test against measurement (Sakano et al., arXiv:1205.3005)."}, "notes": ["The bands, and so the gap, were made self-consistent with spin–orbit coupling, with no atom moved.", "The crystal has an inversion, which with time reversal keeps every level twofold, so no band's spins are split.", "Coordinates of k are in the reciprocal axes of the conventional cell.", "The remaining notes are on the crystal's structure and ground state.", "Without spin–orbit coupling, a narrow gap in r²SCAN+rVV10 of a compound of Sb, Te, Hg or Tl can be too wide as well as too narrow."], "structure": {"cell": {"a": 6.469, "b": 11.167, "c": 7.813, "beta": 105.46}, "sites": [["Tl", "4g", 0, 0.1626, 0], ["Mg", "2c", 0, 0, 0.5], ["Sn", "4h", 0, 0.3327, 0.5], ["S", "4i", 0.2802, 0, 0.3116], ["S", "8j", 0.231, 0.1697, 0.6909]], "relaxed_in": "r²SCAN+rVV10", "starting_structure": "a guess, made by putting other elements into another crystal's structure, and relaxing or resizing it with learned potentials"}, "values": {"r²SCAN_gap_without_the_coupling_eV": 1.11, "r²SCAN_gap_with_the_coupling_eV": 1.07, "valence_top_at": "zone-boundary point k = (0, 0, 0.5)", "conduction_bottom_at": "zone-boundary point k = (0.5, 0.5, 0)", "valence_spin_splitting_meV": 0, "valence_spin_splitting_coefficient_α_eV_Å": 0, "conduction_spin_splitting_meV": 0, "conduction_spin_splitting_coefficient_α_eV_Å": 0}, "ground_state": {"method": "r²SCAN+rVV10", "program": "dft", "energy_above_hull_meV_per_atom": 0, "magnetic_order": "none"}, "notes_on_the_results": {"notes": ["Without the coupling, neither edge is a threefold level that lies clear of the other bands, so no split-off energy is given."]}, "run_times": {"this_property": ["r²SCAN single point, 2 runs (11 atoms): 5 s (36 k-points) and 10 s (180 k-points) on 4 vCPUs (AMD EPYC).", "r²SCAN single point with band energies (11 atoms, 36 k-points, bands at 84 k-points): 8 s on 16 vCPUs (AMD EPYC).", "r²SCAN single point with band energies, 2 runs (11 atoms, 36 k-points): 6 s (bands at 15 k-points) and 10 s (bands at 54 k-points) on 4 vCPUs (AMD EPYC).", "r²SCAN+SOC single point with band energies (11 atoms, 36 k-points, with a search for the band edges over many further k-points): 15 s on 16 vCPUs (AMD EPYC).", "Together these used 8.2 vCPU-minutes."]}}